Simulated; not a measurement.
{"formula": "AgAl3As2Te2", "space_group": "P-4m2", "property": "point defect", "of": {"defect": "N on Te's site"}, "method": {"name": "r²SCAN+rVV10 supercell at one k-point, searched from several starting structures in PBEsol, corrected for its size, and set against HSE06's band edges", "program": "VASP 6.6.1, with our DFT code for the band edges and the permittivity, and pydefect 0.10.1 for the correction", "known_error": "Twenty-four acceptors' levels were 0.26 eV from measured ones on average, and mostly too deep; formation energies were 0.5 eV off for Schottky and Frenkel pairs, nearly all in halides, and a like calculation of neutral oxygen vacancies was 0.8 eV off."}, "notes": ["Charges from +1 to −1 were calculated, in a supercell of 64 atoms whose images lie 11.7 Å apart. There, at one mean-value k-point, away from Γ, VASP relaxed ten defect structures with PBEsol, and then, with r²SCAN+rVV10, the best at each charge that the defect held. A relaxation stops, often at its first step in the second functional, once it is predicted to gain under 4 meV more in the first or 8 meV in the second, and that gain is counted. One that runs out of steps may have up to 50 meV left. The size correction (after Kumagai and Oba) uses a static permittivity of 9.8.", "N₂ is taken as no richer than at 1000 K and 1 bar, and all else is at 0 K.", "Only the nearest neighbours are listed, so longer bonds may be left out.", "The remaining notes are on the crystal's structure and ground state.", "r²SCAN+rVV10 puts Cu's and Ag's filled d levels too high, so such a compound's gap is typically 0.6 to 1.1 eV too narrow, and can close."], "caution": "Some of these results are doubtful; see the notes after them.", "values": {"host_band_gap_eV": 1.53, "stable_charges": [0, -1], "transition_levels": [{"charges": "0/-1", "above_valence_band_eV": 0.09, "below_conduction_band_eV": 1.44, "kind": "shallow acceptor"}], "formation_energy_with_fermi_level_at_valence_band_top_eV": {"0": 3.0, "-1": 3.1}, "formation_energy_with_fermi_level_in_mid_gap_eV": 2.33, "growth_for_these_energies": {"favours_the_defect": "most", "chemical_potentials_from_elements_at_0_K_eV": {"N": -2.14, "Te": -0.17}, "in_equilibrium_with": ["the phases into which the crystal would decompose, in its place", "elemental As", "solid AlAs from the Materials Project", "solid AgAlTe₂ from the Materials Project", "solid Ag₂Te from the Materials Project", "solid AlN from the Materials Project"]}}, "structure": {"cell": {"a": 4.123, "c": 12.369}, "sites": [["Ag", "1a", 0, 0, 0], ["Al", "1d", 0, 0, 0.5], ["Al", "2f", 0.5, 0.5, 0.2775], ["As", "2g", 0, 0.5, 0.3886], ["Te", "2g", 0, 0.5, 0.8522]], "relaxed_in": "r²SCAN+rVV10", "starting_structure": "a calculated one, made by putting other elements into a structure from the Materials Project or the Crystallography Open Database and relaxing it with the learned potential PET-OMat"}, "ground_state": {"method": "r²SCAN+rVV10", "program": "our DFT code", "energy_above_hull_meV_per_atom": 32, "magnetic_order": "none"}, "notes_on_the_results": {"notes": ["Aligned by the mean electrostatic potential, HSE06's valence-band top lies 0.30 eV below r²SCAN+rVV10's, and its conduction-band bottom 0.13 eV above r²SCAN+rVV10's, whose gap is 1.10 eV with the supercell's settings. These values leave out spin–orbit coupling, which narrows the ground state's gap by 0.03 eV. Unless it is said below, a deep level stays put while those edges move, so its depth changes by that edge's shift.", "The level (0/−1) is shallow: no deeper state of its hole was found by a search that began in PBEsol, and a hydrogen-like model with a calculated band mass of 0.67 free-electron masses binds it by roughly 0.094 eV.", "At a charge of −1, it has 2 Al at 1.82 Å and 2 Ag at 2.32 Å, where Te had 2 Al at 2.61 Å and 2 Ag at 2.76 Å, and lies 0.5 Å off the site, and 2 Ag atoms have moved 0.8 Å towards the defect's site.", "These energies put the crystal 32 meV per atom above its competing phases of other formulas, so it is taken as level with them, which narrows the chemical potentials' range or fixes them.", "With the Fermi level at the valence-band top, the formation energy is 3.39 eV at a charge of +1. By these runs that charge is never stable, and in a larger cell the defect may not keep it."]}, "run_times": {"this_property": ["Our DFT code, r²SCAN single point, 2 runs (8 atoms): 10 s (50 k-points) and 10 s (243 k-points) on 4 vCPUs.", "Our DFT code, r²SCAN single point with band energies, 2 runs (8 atoms, 50 k-points): 9 s (bands at 10 k-points) and 12 s (bands at 42 k-points) on 4 vCPUs (AMD EPYC).", "Our DFT code, HSE06 single point with band energies (8 atoms, 147 k-points, bands at 3 k-points): 1.8 min on 16 vCPUs (AMD EPYC).", "Our DFT code, r²SCAN single point with band energies (8 atoms, 147 k-points, bands at 4 k-points): 8 s on 4 vCPUs (AMD EPYC).", "Our DFT code, r²SCAN DFPT Γ-point phonons, permittivity and Born charges with their ground state (8 atoms, 128 k-points, 432-point k-mesh for the density and further k-points of its own for the field's response): 54 s on 16 vCPUs (AMD EPYC).", "pydefect, finite-size charge corrections, 14 runs: 2 to 3 s each on 4 vCPUs (AMD EPYC), summing to 32 s.", "Its runs, timed or not, include those on the perfect crystal, and any on an element, but not those behind its hull of competing phases."]}}